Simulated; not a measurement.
{"formula": "Ni2P5O16", "space_group": "P2/c", "property": "orbital make-up of the electronic states", "method": {"name": "r²SCAN+U (U = 2.4 eV on Ni), with Löwdin's projections of the states", "program": "our DFT code", "known_error": "In our tests on eleven compounds of Cr to Ni, VASP's U, which acts on other orbitals than our DFT code's, gave the d states 1 to 9 points more of the valence edge, in one made the lowest empty state another band's, and moved the d states' centre up by up to 0.4 eV and the anion's p down by up to 0.6 in the five where those were compared, while another choice of orbitals often changes a share by 10 to 60% of itself."}, "notes": ["Our DFT code projects the states on free atoms' orbitals, made orthogonal by Löwdin's method, and our own script averages over energy, so counts and shares are approximate.", "A shell's centre is the mean energy of the middle 80% of its filled states, over all its element's atoms, and its marks are the means around their 10% and 90% points. Its count includes its share of the bonds, so a formally empty shell has one too.", "Energies are from the Fermi level, and states are counted down to −12 eV. A shell may have gaps between its marks, so its centre is a mean and needn't be a level. Weight in a distant band can pull a mark far out, and the centre too.", "The U lowers the filled states of the shell that it acts on and raises the empty ones, so these figures depend on its size.", "Densities of states are of both spins, and are converged to about 5%, except beside narrow peaks and in dips. Those at the Fermi level are averaged over about 0.1 eV, so beside a steep edge they take in its tail.", "The rest of the states lies in shells that aren't named, such as most elements' outer s, or in no orbital, as between the atoms. Most metals' empty p shells aren't projected on, so their neighbours' counts and shares take in part of that weight.", "The remaining notes are on the crystal's structure and ground state.", "r²SCAN+U can choose the wrong magnetic order, or give one to a crystal that really has none."], "caution": "Some of these results are doubtful; see the notes after them.", "structure": {"cell": {"a": 4.852, "b": 6.63, "c": 18.31, "beta": 90.49}, "sites": [["Ni", "4g", 0.2456, 0.1687, 0.4063], ["P", "2e", 0, 0.2424, 0.25], ["P", "4g", 0.2379, 0.1307, 0.5764], ["P", "4g", 0.2717, 0.4431, 0.1278], ["O", "4g", 0.065, 0.0699, 0.9303], ["O", "4g", 0.0819, 0.3367, 0.0762], ["O", "4g", 0.1511, 0.1186, 0.3055], ["O", "4g", 0.2056, 0.3929, 0.2111], ["O", "4g", 0.2251, 0.3234, 0.6304], ["O", "4g", 0.3597, 0.2057, 0.5054], ["O", "4g", 0.4154, 0.019, 0.1172], ["O", "4g", 0.422, 0.4132, 0.383]], "relaxed_in": "r²SCAN+U (U = 2.4 eV on Ni)", "starting_structure": "a calculated one from the Alexandria database"}, "values": {"filled_shells": {"Ni 3d": {"electrons_per_atom": 8.0, "centre_eV": -3.58, "lower_mark_eV": -6.1, "upper_mark_eV": -1.3}, "P 3p": {"electrons_per_atom": 1.1, "centre_eV": -5.97, "lower_mark_eV": -10.3, "upper_mark_eV": -2.2}, "O 2p": {"electrons_per_atom": 5.0, "centre_eV": -3.39, "lower_mark_eV": -7.5, "upper_mark_eV": -0.9}}, "states_at_the_fermi_level_per_eV_per_atom": 0.15, "mean_states_per_eV_per_atom_in_ranges_from_the_fermi_level": {"−1.5 to 0 eV": 0.64, "−0.3 to 0 eV": 0.14, "0 to 0.3 eV": 0.14, "0 to 1.5 eV": 0.087}, "shares_at_the_fermi_level_percent": {"O 2p": 71, "Ni 3d": 24, "P 3p": 1, "the rest": 4}, "states_at_the_fermi_level_per_eV_per_atom_of_its_element": {"Ni 3d": 0.43, "P 3p": 0.01, "O 2p": 0.16}}, "ground_state": {"method": "r²SCAN+U", "program": "our DFT code", "energy_above_hull_meV_per_atom": 112, "magnetic_order": "ferromagnetic", "kind_of_order_is_decided_in_this_method": false}, "notes_on_the_results": {"notes": ["What a shell has below the lowest energy that is counted, as in the 2s bands of N, O and F, is left out, so its count can be short. That limit may run through a band here, so the marks and centres of P 3p may depend on it.", "Within 1.5 eV of the Fermi level the density of states, per eV and atom and averaged over about 0.1 eV, is highest (1.05) at −0.90 eV. It stays above half of that from −2.78 to −0.48 eV, which reaches beyond those 1.5 eV. Within 1.5 eV of the Fermi level it is lowest (0.000) at the upper end of that range.", "The remaining notes are on the crystal's structure and ground state.", "The magnetic order is undecided, since the lowest states are too close to rank with confidence.", "The electrons with a U may settle in several states, and this is the lowest that a search found in this cell.", "The ground state's Fermi level lies about 1.0 eV below a gap of about 1.4 eV, with 6 holes between them for every 46 atoms.", "The crystal comes out as a metal with its U, which suits insulators: a U favours moments, and an order of charges or orbitals that would open a gap can be missed."]}, "run_times": {"this_property": ["Our DFT code, r²SCAN+U single point with density of states (46 atoms, 144 k-points, 560-point k-mesh for the density of states, spin-polarised): 9.2 min on 16 vCPUs (AMD EPYC)."]}}